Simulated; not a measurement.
{"formula": "RbMgNiCl6", "space_group": "C2", "property": "magnetic ground state among collinear orders", "method": {"name": "r²SCAN+U+rVV10 (U = 2.4 eV on Ni)", "program": "dft", "known_error": "On oxides and halides with a U in our tests, it told rightly whether a magnet has a net moment or is an antiferromagnet in 158 of 184, missed measured ordered moments by 0.3 μB on average, and gave an order to 10 of 11 that really have none. Its competing phases and elements may have used any of our builds. Put on one zero, their energies agreed within 0.13 meV per atom in nine of ten, but about one magnetic run in fifty ended in another state."}, "notes": ["The moments are spins alone, and a site's is that within a sphere whose radius is about 0.4 of its atom's shortest bond.", "A label such as Cl1 counts that element's sites, in the structure's order.", "In our tests on five chlorides and bromides, the gap in r²SCAN with a U was up to 1.5 eV too narrow."], "caution": "Some of these results are doubtful; see the notes after them.", "structure": {"cell": {"a": 6.411, "b": 10.413, "c": 7.311, "beta": 92.71}, "sites": [["Rb", "2a", 0, 0, 0], ["Mg", "2b", 0, 0.6713, 0.5], ["Ni", "2b", 0, 0.3256, 0.5], ["Cl", "4c", 0.1371, 0.4821, 0.6805], ["Cl", "4c", 0.1727, 0.1778, 0.6763], ["Cl", "4c", 0.2002, 0.8118, 0.7036]], "relaxed_in": "r²SCAN+U+rVV10 (U = 2.4 eV on Ni)", "starting_structure": "a calculated one from the Alexandria database"}, "values": {"magnetic_order": "antiferromagnetic", "kind_of_order_is_decided_in_this_method": true, "net_moment_μB_per_formula_unit": 0.0, "site_moments_μB": {"Ni": [1.18, -1.18], "Cl1": [0.06, -0.06], "Cl2": [0.05, -0.05], "Cl3": [0.09, -0.09]}, "list_of_orders": [{"order": "the ground state's order (spins opposed in all of the Ni–Ni pairs at 6.11 Å and all at 7.31 Å)", "energy_meV_per_magnetic_atom": -1.6}, {"order": "spins opposed in all of the Ni–Ni pairs at 6.11 Å and none at 7.31 Å", "energy_meV_per_magnetic_atom": -1.5}, {"order": "spins opposed in half of the Ni–Ni pairs at 6.11 Å and all at 7.31 Å", "energy_meV_per_magnetic_atom": -0.9}, {"order": "spins opposed in half of the Ni–Ni pairs at 6.11 Å and none at 7.31 Å", "energy_meV_per_magnetic_atom": -0.8}, {"order": "parallel spins", "energy_meV_per_magnetic_atom": 0}]}, "ground_state": {"method": "r²SCAN+U+rVV10", "program": "dft", "energy_above_hull_meV_per_atom": 111}, "notes_on_the_results": {"notes": ["By their coarse meshes of k-points, the list's energies can be several meV off.", "Spins are opposed in all of the Ni–Ni pairs at 6.11 Å and in none at 6.41 Å. With its spins parallel, the net moment is 1.00 μB per formula unit, which counts the spin outside the spheres too.", "This is the lowest state found from seven collinear starts. The list's distances and energies, per Ni, are from rougher runs with fewer k-points, on the structure relaxed from parallel spins. With the full k-points, and relaxed only where that promised a gain, this state lies 1.5 meV per Ni below parallel spins. Relaxing this order promised next to no gain, so its structure is the one to which the parallel start relaxed. The list leaves out further states, from +0.2 up.", "The electrons with a U may settle in several states, and this is the lowest that a search found in this cell."]}}